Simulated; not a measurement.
{"formula": "Ba5ScS6", "space_group": "C2/m", "property": "relaxed structure and formation energy", "method": {"name": "r²SCAN+rVV10", "program": "dft"}, "notes": ["A learned potential took the relaxation's first steps, and DFT finished it. No distortion of lower symmetry was looked for, except any that an order of spins or orbitals brings, so the crystal may be unstable against one.", "The hull is built from a list of measured and predicted phases of these elements, in the same method. Most of those were relaxed by a learned potential and then loosely by DFT, which in a few left the potential's cell as it was.", "In our tests the cohesive energies of 22 transition metals missed by 0.4 eV per atom on average, and a compound carries its elements' errors in proportion.", "The states at the Fermi level are averaged over about 0.1 eV.", "A label such as Ba1 counts that element's sites, in the structure's order.", "The formation energy is relative to bcc Ba, hcp Sc (ferromagnetic in r²SCAN+rVV10, unlike the real metal; the moments lower that metal by about 40 meV per Sc atom) and orthorhombic S₈.", "Our list of phases has no other structure of this formula, so none was compared."], "structure": {"cell": {"a": 7.575, "b": 13.07, "c": 7.526, "beta": 109.67}, "sites": [["Ba", "2a", 0, 0, 0], ["Ba", "4g", 0, 0.3285, 0], ["Ba", "4h", 0, 0.1657, 0.5], ["Sc", "2d", 0, 0.5, 0.5], ["S", "4i", 0.2824, 0, 0.729], ["S", "8j", 0.2227, 0.3521, 0.725]], "relaxed_in": "r²SCAN+rVV10", "before_relaxation": {"source": "a calculated one from the Alexandria database", "space_group": "C2/m", "cell": {"a": 7.648, "b": 13.212, "c": 7.608, "beta": 109.7}, "sites": [["Ba", "2a", 0, 0, 0], ["Ba", "4g", 0, 0.3301, 0], ["Ba", "4h", 0, 0.1659, 0.5], ["Sc", "2d", 0, 0.5, 0.5], ["S", "4i", 0.2825, 0, 0.7274], ["S", "8j", 0.2227, 0.3522, 0.725]]}}, "values": {"formation_energy_eV_per_atom": -2.307, "energy_above_hull_meV_per_atom": 94, "cohesive_energy_eV_per_atom": 5.12, "band_gap_eV": 0.0, "states_at_fermi_level_per_eV_per_atom": 0.23, "unenhanced_sommerfeld_coefficient_mJ_per_K2_per_mol_of_atoms": 0.55, "density_g_per_cm3": 4.37, "volume_Å3_per_atom": 29.24, "magnetic_order": "none", "dimensions_of_bonding": 3, "is_polar": false, "nearest_neighbours_Å": {"Sc–S": 2.74, "Ba–S": 3.08}, "neighbours": {"Ba1": "6 S (4 at 3.08 and 2 at 3.42 Å) [BaS₆ octahedron, uneven bonds, angles 78 to 102°]", "Ba2": "6 S (2 at 3.09, 2 at 3.10 and 2 at 3.37 Å) [BaS₆ octahedron, angles 77 to 97°]", "Ba3": "6 S at 3.12 Å [BaS₆ octahedron, angles 77 to 96°]", "Sc": "6 S (4 at 2.74 and 2 at 2.76 Å) [ScS₆ octahedron]", "S1": "1 Sc at 2.76 Å and 5 Ba (2 at 3.10, 2 at 3.12 and 1 at 3.42 Å)", "S2": "1 Sc at 2.74 Å and 5 Ba at 3.08 to 3.37 Å"}, "lowest_mixture_of_other_formulas": [{"formula": "BaS", "space_group": "Fm-3m", "share_of_atoms": 0.833, "formation_energy_eV_per_atom": -2.448, "structure_is_from": "the Materials Project"}, {"formula": "ScS", "space_group": "P6_3/mmc", "share_of_atoms": 0.167, "formation_energy_eV_per_atom": -2.165, "structure_is_by_analogy": true}], "energy_above_that_mixture_meV_per_atom": 94}, "notes_on_the_results": {"notes": ["Through their 6 S, Ba1 and Ba2 each share edges with 10 Ba and 2 Sc, and corners with 4 Ba (Ba–S–Ba 167 to 168°) and 2 Sc. Through its 6 S, Ba3 shares edges with 9 Ba and 3 Sc, and corners with 6 Ba (Ba–S–Ba 167 to 168°). Through its 6 S, Sc shares edges with 12 Ba, and corners with 6 Ba.", "No lower state came from starting with parallel spins.", "Its Fermi level lies about 0.6 eV above a gap of about 2.2 eV, with 1 electron between them for every 12 atoms."], "on_the_method": {"known_error": "On compounds with a large volume per atom in our tests, it missed measured formation enthalpies by 0.06 eV per atom and volumes by 1.7% on average. Its competing phases and elements may have used any of our builds. Put on one zero, their energies agreed within 0.13 meV per atom in nine of ten, but about one magnetic run in fifty ended in another state."}}, "run_times": {"relaxation_and_ground_state": ["The learned potential PET-MAD, first guess at the structure, which DFT may not use (12 atoms): 9 s on 4 vCPUs (Intel Xeon).", "r²SCAN+rVV10 single point (12 atoms, 3×3×3 k-mesh, spin-polarised): 14 s on 4 vCPUs (AMD EPYC).", "r²SCAN+rVV10 single point, 4 runs (12 atoms): from 7 s (96 k-points, light settings) to 13 s (96 k-points, spin-polarised, light settings) on 16 vCPUs (AMD EPYC), summing to 36 s.", "r²SCAN+rVV10 relaxation (12 atoms, 5×5×5 k-mesh, 5 steps): 15 s on 16 vCPUs (AMD EPYC).", "r²SCAN+rVV10 single point with band energies (12 atoms, 135 k-points, bands at 211 k-points): 15 s on 16 vCPUs (AMD EPYC).", "Together these used 19 vCPU-minutes."]}}